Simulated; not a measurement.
{"formula": "Cs2Na2TiTe4", "space_group": "C222", "property": "band gap", "method": {"name": "HSE06, without phonons or spin–orbit coupling, but for the values that name the coupling", "program": "dft", "known_error": "In our tests on 150 semiconductors to which it gave 1 to 4 eV, HSE06 missed the measured gap by 0.3 eV on average, and was up to about 1 eV too narrow in ionic ones."}, "notes": ["The change that spin–orbit coupling makes to the gap is from HSE06 made self-consistent with it.", "Coordinates of k are in the reciprocal axes of the conventional cell."], "values": {"band_gap_eV": 2.07, "gap_type": "indirect", "valence_top_at": "zone-boundary point k = (0, 0, 0.5)", "conduction_bottom_at": "zone-boundary point k = (0, 1, 0)", "least_direct_gap_eV": 2.12, "least_direct_gap_at": "zone-boundary point k = (0, 0, 0.5)", "band_gap_with_spin_orbit_eV": 2.03, "least_direct_gap_with_spin_orbit_eV": 2.09}, "structure": {"cell": {"a": 7.166, "b": 14.748, "c": 7.039}, "sites": [["Cs", "4k", 0.25, 0.25, 0.2695], ["Na", "2a", 0, 0, 0], ["Na", "2c", 0.5, 0, 0.5], ["Ti", "2b", 0, 0.5, 0], ["Te", "8l", 0.209, 0.3921, 0.7916]], "relaxed_in": "r²SCAN+rVV10", "starting_structure": "a calculated one, made by putting other elements into a structure from the Materials Project or the Crystallography Open Database and relaxing it with the learned potential PET-OMat"}, "ground_state": {"method": "r²SCAN+rVV10", "program": "dft", "energy_above_hull_meV_per_atom": 13, "band_gap_eV": 1.52, "band_gap_with_spin_orbit_eV": 1.49, "magnetic_order": "none"}, "run_times": {"this_property": ["HSE06 single point with band energies, 2 runs (9 atoms, bands at 3 k-points): 25 s (3×3×3 k-mesh) and 34 s (36 k-points) on 16 vCPUs (Intel Xeon).", "HSE06+SOC single point with band energies (9 atoms, 3×3×3 k-mesh, bands at 3 k-points): 3.2 min on 32 vCPUs (Intel Xeon).", "Together these used 2.0 vCPU-hours."]}}